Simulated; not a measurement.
{"formula": "Rb2CuCoF6", "space_group": "Cmmm", "property": "band gap", "method": {"name": "HSE06, without phonons or spin–orbit coupling", "program": "dft", "known_error": "In our tests on 44 magnetic insulators of 3d metals, HSE06 missed the measured gap, mostly an edge of absorption, by 0.7 eV on average, and was usually too wide."}, "notes": ["Whether the gap is direct is judged in the zone of the magnetic cell, which is twice as large as the crystal's primitive cell and folds its bands.", "Excitations within a partly filled d shell can absorb light far below this gap.", "The remaining notes are on the crystal's structure and ground state.", "r²SCAN+U can choose the wrong magnetic order, or give one to a crystal that really has none.", "With a U, an order of the d orbitals can distort a crystal far more than it really does."], "caution": "The crystal's structure or ground state is in some doubt; see the notes after the results.", "values": {"band_gap_eV": 3.14, "gap_type": "direct", "least_direct_gap_eV": 3.14, "sizes_of_the_largest_moments_within_atomic_spheres_μB": {"Co": 2.62, "Cu": 0.81}}, "structure": {"cell": {"a": 8.054, "b": 8.593, "c": 4.048}, "sites": [["Rb", "4e", 0.25, 0.25, 0], ["Cu", "2c", 0.5, 0, 0.5], ["Co", "2d", 0, 0, 0.5], ["F", "2a", 0, 0, 0], ["F", "2b", 0.5, 0, 0], ["F", "4h", 0.2647, 0, 0.5], ["F", "4j", 0, 0.2332, 0.5]], "relaxed_in": "r²SCAN+U (U = 2.3 eV on Co)", "starting_structure": "a calculated one, made by putting other elements into a structure from the Materials Project or the Crystallography Open Database and relaxing it with the learned potential PET-OMat"}, "ground_state": {"method": "r²SCAN+U", "program": "dft", "energy_above_hull_meV_per_atom": 15, "band_gap_eV": 1.22, "magnetic_order": "antiferromagnetic", "kind_of_order_is_decided_in_this_method": false}, "notes_on_the_results": {"notes": ["The remaining notes are on the crystal's structure and ground state.", "The crystal's relaxation began in space group P4/mmm with 10 atoms in the primitive cell, and didn't keep that symmetry.", "The magnetic order is undecided, since the order that was lowest in rougher runs has no final run on this structure.", "The pattern of the opposed spins is in doubt, since the order that was lowest in rougher runs seems to lack a change of structure by which the ground state gained."]}, "run_times": {"this_property": ["HSE06 single point with band energies (20 atoms, 3×3×3 k-mesh, bands at 9 k-points, spin-polarised): 1.9 min on 16 vCPUs (Intel Xeon)."]}}